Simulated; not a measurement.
{"formula": "Sr3TiNb4O15", "space_group": "Pc", "property": "electric field gradients and quadrupole couplings", "method": {"name": "r²SCAN", "program": "dft", "known_error": "In our tests on 74 crystals, 83 quadrupole couplings of various elements lay typically 10% from the measured ones, and within 25% four times in five, though small ones can be far off."}, "notes": ["The gradients are for atoms at rest. Vzz is the tensor's principal value of largest size. A coupling is the size of eQVzz/h, for the isotope's tabulated quadrupole moment Q (Stone, IAEA, INDC(NDS)-0833, 2021). A site's number counts its element's sites in the structure's order.", "The remaining notes are on the crystal's structure and ground state.", "The gap in r²SCAN is typically 20 to 30% too narrow, by our tests."], "caution": "Some of these results are doubtful; see the notes after them.", "structure": {"cell": {"a": 3.905, "b": 12.537, "c": 12.615, "beta": 90.23}, "sites": [["Sr", "2a", 0, 0.0315, 0], ["Sr", "2a", 0.0019, 0.3797, 0.6552], ["Sr", "2a", 0.9956, 0.2488, 0.369], ["Ti", "2a", 0.5103, 0.1769, 0.5719], ["Nb", "2a", 0.4892, 0.3318, 0.15], ["Nb", "2a", 0.4926, 0.0407, 0.276], ["Nb", "2a", 0.4937, 0.465, 0.4369], ["Nb", "2a", 0.5223, 0.2418, 0.8649], ["O", "2a", 0.4902, 0.1115, 0.4403], ["O", "2a", 0.4875, 0.4041, 0.8676], ["O", "2a", 0.4918, 0.0205, 0.6411], ["O", "2a", 0.4906, 0.2472, 0.0307], ["O", "2a", 0.4913, 0.3172, 0.5192], ["O", "2a", 0.4919, 0.1857, 0.2399], ["O", "2a", 0.4924, 0.3826, 0.3141], ["O", "2a", 0.4926, 0.4745, 0.0974], ["O", "2a", 0.4927, 0.0875, 0.8772], ["O", "2a", 0.4934, 0.2534, 0.7164], ["O", "2a", 0.9895, 0.1735, 0.5767], ["O", "2a", 0.9919, 0.0431, 0.3016], ["O", "2a", 0.9918, 0.3296, 0.176], ["O", "2a", 0.9921, 0.4504, 0.4597], ["O", "2a", 0.9971, 0.2425, 0.876]], "relaxed_in": "r²SCAN", "starting_structure": "a calculated one from the Alexandria database"}, "values": {"sites": {"Sr1": {"Vzz_1e21_V_per_m2": 6.2, "asymmetry": 0.05, "isotope": "87Sr", "quadrupole_coupling_size_MHz": 45.8, "highest_NQR_line_MHz": 7.62}, "Sr2": {"Vzz_1e21_V_per_m2": 5.46, "asymmetry": 0.19, "isotope": "87Sr", "quadrupole_coupling_size_MHz": 40.2, "highest_NQR_line_MHz": 6.69}, "Sr3": {"Vzz_1e21_V_per_m2": 1.7, "asymmetry": 0.64, "isotope": "87Sr", "quadrupole_coupling_size_MHz": 12.6, "highest_NQR_line_MHz": 2.02}, "Ti": {"Vzz_1e21_V_per_m2": 3.64, "asymmetry": 0.34, "isotope": "49Ti", "quadrupole_coupling_size_MHz": 21.8, "highest_NQR_line_MHz": 4.61}, "Nb1": {"Vzz_1e21_V_per_m2": 5.88, "asymmetry": 0.25, "Vzz_axis": "at 65° to its shortest bond (to O)", "isotope": "93Nb", "quadrupole_coupling_size_MHz": 45.5, "highest_NQR_line_MHz": 7.55}, "Nb2": {"Vzz_1e21_V_per_m2": 4.35, "asymmetry": 0.41, "Vzz_axis": "towards a neighbouring O", "isotope": "93Nb", "quadrupole_coupling_size_MHz": 33.6, "highest_NQR_line_MHz": 5.53}, "Nb3": {"Vzz_1e21_V_per_m2": 2.89, "asymmetry": 0.8, "Vzz_axis": "towards a neighbouring O", "isotope": "93Nb", "quadrupole_coupling_size_MHz": 22.3, "highest_NQR_line_MHz": 3.52}, "Nb4": {"Vzz_1e21_V_per_m2": -5.34, "asymmetry": 0.81, "Vzz_axis": "towards a neighbouring O", "isotope": "93Nb", "quadrupole_coupling_size_MHz": 41.3, "highest_NQR_line_MHz": 6.5}, "O1": {"Vzz_1e21_V_per_m2": 1.76, "asymmetry": 0.46, "isotope": "17O", "quadrupole_coupling_size_MHz": 1.09, "highest_NQR_line_MHz": 0.315}, "O2": {"Vzz_1e21_V_per_m2": -0.71, "asymmetry": 0.46, "isotope": "17O", "quadrupole_coupling_size_MHz": 0.441, "highest_NQR_line_MHz": 0.127}, "O3": {"Vzz_1e21_V_per_m2": 1.03, "asymmetry": 0.67, "isotope": "17O", "quadrupole_coupling_size_MHz": 0.638, "highest_NQR_line_MHz": 0.178}, "O4": {"Vzz_1e21_V_per_m2": 1.73, "asymmetry": 0.12, "isotope": "17O", "quadrupole_coupling_size_MHz": 1.07, "highest_NQR_line_MHz": 0.321}, "O5": {"Vzz_1e21_V_per_m2": 2.44, "asymmetry": 0.03, "isotope": "17O", "quadrupole_coupling_size_MHz": 1.51, "highest_NQR_line_MHz": 0.452}, "O6": {"Vzz_1e21_V_per_m2": 2.79, "asymmetry": 0.95, "isotope": "17O", "quadrupole_coupling_size_MHz": 1.73, "highest_NQR_line_MHz": 0.461}, "O7": {"Vzz_1e21_V_per_m2": 1.89, "asymmetry": 0.98, "isotope": "17O", "quadrupole_coupling_size_MHz": 1.17, "highest_NQR_line_MHz": 0.311}, "O8": {"Vzz_1e21_V_per_m2": 1.68, "asymmetry": 0.82, "isotope": "17O", "quadrupole_coupling_size_MHz": 1.04, "highest_NQR_line_MHz": 0.284}, "O9": {"Vzz_1e21_V_per_m2": 2.5, "asymmetry": 0.6, "isotope": "17O", "quadrupole_coupling_size_MHz": 1.55, "highest_NQR_line_MHz": 0.437}, "O10": {"Vzz_1e21_V_per_m2": 1.71, "asymmetry": 0.48, "isotope": "17O", "quadrupole_coupling_size_MHz": 1.06, "highest_NQR_line_MHz": 0.305}, "O11": {"Vzz_1e21_V_per_m2": -1.46, "asymmetry": 0.74, "isotope": "17O", "quadrupole_coupling_size_MHz": 0.905, "highest_NQR_line_MHz": 0.25}, "O12": {"Vzz_1e21_V_per_m2": 2.76, "asymmetry": 0.21, "isotope": "17O", "quadrupole_coupling_size_MHz": 1.71, "highest_NQR_line_MHz": 0.509}, "O13": {"Vzz_1e21_V_per_m2": 3.24, "asymmetry": 0.59, "isotope": "17O", "quadrupole_coupling_size_MHz": 2.01, "highest_NQR_line_MHz": 0.568}, "O14": {"Vzz_1e21_V_per_m2": 3.06, "asymmetry": 0.4, "isotope": "17O", "quadrupole_coupling_size_MHz": 1.9, "highest_NQR_line_MHz": 0.552}, "O15": {"Vzz_1e21_V_per_m2": -1.23, "asymmetry": 0.63, "isotope": "17O", "quadrupole_coupling_size_MHz": 0.764, "highest_NQR_line_MHz": 0.215}}}, "ground_state": {"method": "r²SCAN", "program": "dft", "energy_above_hull_meV_per_atom": 39, "magnetic_order": "none"}, "notes_on_the_results": {"notes": ["By Löwdin's projections, Nb1's d orbitals hold 3.01 electrons, and dxy + dx²−y² − (dxz + dyz)/2 − dz² is +0.06, with z along the axis of Vzz; Nb2's d orbitals hold 3.03 electrons, and dxy + dx²−y² − (dxz + dyz)/2 − dz² is −0.04, with z along the axis of Vzz; Nb4's d orbitals hold 3.02 electrons, and dxy + dx²−y² − (dxz + dyz)/2 − dz² is −0.07, with z along the axis of Vzz. These counts move charge from anions to cations, so they compare only between sites with like neighbours, and to about 0.03 electron. A positive imbalance makes Vzz more positive, but uneven p orbitals, which aren't counted, often outweigh it.", "Where the asymmetry is near 1, Vzz's sign and axis say little."]}, "run_times": {"this_property": ["r²SCAN single point with electric field gradients (46 atoms, 84 k-points): 31 s on 16 vCPUs (AMD EPYC).", "r²SCAN single point (46 atoms, 84 k-points): 2.1 min on 16 vCPUs (Intel Xeon).", "Together these used 42 vCPU-minutes."]}}